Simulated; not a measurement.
{"formula": "SrYAuSe3", "space_group": "Pnma", "property": "point defect", "of": {"defect": "Se vacancy", "site": ["Se", "4c", 0.2398, 0.25, 0.3394]}, "method": {"name": "DD-RSH-CAM supercell at one k-point, with the atoms held where r²SCAN+rVV10 left them after a search in PBEsol, and corrected for its size", "program": "VASP 6.6.1, with our DFT code for the band gap and the permittivities, and pydefect 0.10.1 for the correction", "known_error": "Seven anion vacancies' levels were 0.2 eV from measured ones on average."}, "notes": ["Charges from +2 to −2 were calculated, in a supercell of 72 atoms whose images lie 10.6 Å apart. There, at one mean-value k-point, away from Γ, VASP relaxed 15 defect structures with PBEsol, and then, with r²SCAN+rVV10, the best at each charge that the defect held. A relaxation stops, often at its first step in the second functional, once it is predicted to gain under 4 meV more in the first or 8 meV in the second, and that gain is counted. One that runs out of steps may have up to 50 meV left. The size correction (after Kumagai and Oba) uses a static permittivity taken as 14 to 21 by axis. In our DFT code's perturbation theory with r²SCAN a polar vibration is too near zero in frequency to fix the permittivity, and that vibration is taken as real and very soft. Of three sites it is on the one that is lowest at a charge of +2, by 0.03 and 0.07 eV in PBEsol. Its other charges were started only there, and on another site its levels may differ.", "The remaining notes are on the crystal's structure and ground state.", "The gap in r²SCAN+rVV10 is typically 20 to 30% too narrow, by our tests."], "caution": "Some of these results are doubtful; see the notes after them.", "values": {"host_band_gap_eV": 2.26, "stable_charges": [2, 0, -2], "further_charges_may_be_stable": true, "transition_levels": [{"charges": "+2/0", "above_valence_band_eV": 0.17, "below_conduction_band_eV": 2.09}, {"charges": "0/-2", "above_valence_band_eV": 2.15, "below_conduction_band_eV": 0.1}]}, "structure": {"cell": {"a": 10.632, "b": 4.12, "c": 13.716}, "sites": [["Sr", "4c", 0.2377, 0.25, 0.0075], ["Y", "4c", 0.4891, 0.25, 0.2473], ["Au", "4c", 0.254, 0.25, 0.717], ["Se", "4c", 0.0626, 0.25, 0.604], ["Se", "4c", 0.2398, 0.25, 0.3394], ["Se", "4c", 0.4553, 0.25, 0.6095]], "relaxed_in": "r²SCAN+rVV10", "starting_structure": "a calculated one from the Open Quantum Materials Database"}, "ground_state": {"method": "r²SCAN+rVV10", "program": "our DFT code", "energy_above_hull_meV_per_atom": 50, "magnetic_order": "none"}, "notes_on_the_results": {"notes": ["VASP then ran DD-RSH-CAM on four of the defect's structures and on the perfect cell, with the atoms held. Those are the states that were stable in r²SCAN or might become so, and the hybrid hasn't tested any other charge. The valence-band top is the perfect cell's highest level, moved by r²SCAN's step from its k-point to the true top, and the gap of 2.3 eV is DD-RSH-CAM's by our DFT code. These values leave out spin–orbit coupling, which narrows the ground state's gap by 0.07 eV. DD-RSH-CAM's share of exact exchange falls from 100% at short range to 14% at long range, which is the inverse of the crystal's electronic permittivity, and is half way between at 0.4 Å. Where a band edge is made of d levels whose shell isn't full, DD-RSH-CAM's gap can be far too wide: by 1 to 3 eV in the monoxides from MnO to NiO (Liu et al., 2020, J. Phys.: Condens. Matter 32, 015502). In our tests it is 0.7 eV too wide in TiO₂, whose shell is empty, and in LiCoO₂, whose cobalt has no moment, it is 6.5 eV where HSE06 gives 4.2.", "As the Fermi level rises through the gap, the defect's charge goes from +2 to 0, then −2. (+2/0) lies 0.17 eV above the valence-band top and 2.09 eV below the conduction-band bottom. It takes more than one electron at once, and there the charge +1 lies at most 0.17 eV higher (which is what a free hole adds to the charge of 0), so the size of any negative U isn't known. (0/−2) lies 2.15 eV above the valence-band top and 0.10 eV below the conduction-band bottom. It takes more than one electron at once, but there the charge −1 lies 0.10 eV higher, so near that a negative U isn't shown.", "Counting from the valence-band top, the study from r²SCAN+rVV10's energies, in HSE06's gap of 2.0 eV, has (0/−2) at 1.68 eV. That puts (0/−2) 0.35 eV below HSE06's conduction-band bottom.", "At a charge of +2, its 2 nearest Au (at first 2.66 Å away) move about 0.25 Å outwards, its 2 nearest Y (at first 2.93 Å away) move about 0.2 Å outwards, and its 2 nearest Sr (at first 3.10 Å away) move about 0.15 Å outwards. At a charge of 0, one Au atom nearby moves 1.0 Å towards the site, and then has 1 Au at 2.67 Å, 3 Se at 2.78 to 2.98 Å, 2 Y at 3.05 Å and 2 Sr at 3.42 to 3.66 Å, while one other Au atom moves 1.0 Å towards the site. At a charge of −2, one Au atom nearby moves 2.4 Å, into the empty site, and then has 1 Au at 2.76 Å, 2 Sr at 2.93 to 3.07 Å and 2 Y at 3.02 Å.", "That near the valence-band top, and at so high a charge, (+2/0) may not lie in the gap at all, given the error of the correction for the cell's size. That near the conduction-band bottom, and at so high a charge, (0/−2) may not lie in the gap at all, given the error of the correction for the cell's size.", "At a charge of −2 it has in effect become Au on Se's site beside a vacancy of Au. No barrier to that change was calculated, so a plain vacancy may persist, with other levels. Only the nearest neighbours are listed, so longer bonds may be left out."]}, "run_times": {"this_property": ["Our DFT code, r²SCAN DFPT permittivity and Born charges with their ground state (24 atoms, 32 k-points, 216-point k-mesh for the density and further k-points of its own for the field's response): 8.6 min on 16 vCPUs (Intel Xeon).", "Our DFT code, RPA@r²SCAN dielectric matrix at one q-point with its ground state (24 atoms, 2 k-points, 2,506 empty bands, 100 eV screening cutoff): 5.3 min on 16 vCPUs (Intel Xeon).", "Our DFT code, DD-RSH-CAM single point (24 atoms, 24 k-points): 3.7 min on 32 vCPUs (Intel Xeon).", "Our DFT code, DD-RSH-CAM's screened stand-in single point with band energies (24 atoms, 24 k-points, bands at 1 k-point): 5.1 min on 32 vCPUs (Intel Xeon).", "Our DFT code, r²SCAN single point (24 atoms, 20 k-points): 27 s on 4 vCPUs (Intel Xeon).", "Our DFT code, r²SCAN single point (24 atoms, 72 k-points): 18 s on 16 vCPUs (Intel Xeon).", "Our DFT code, r²SCAN single point with band energies, 2 runs (24 atoms): 14 s (20 k-points, bands at 36 k-points) and 15 s (63 k-points, bands at 4 k-points) on 16 vCPUs (Intel Xeon).", "Our DFT code, r²SCAN single point with band energies (24 atoms, 20 k-points, bands at 4 k-points): 32 s on 4 vCPUs (Intel Xeon).", "Our DFT code, HSE06 single point with band energies (24 atoms, 24 k-points, bands at 1 k-point): 3.5 min on 32 vCPUs (Intel Xeon).", "Our DFT code, r²SCAN DFPT Γ-point phonons, permittivity and Born charges with their ground state (24 atoms, 32 k-points, 216-point k-mesh for the density and further k-points of its own for the field's response): 11 min on 16 vCPUs (Intel Xeon).", "Our DFT code, r²SCAN DFPT Γ-point phonons with their ground state (24 atoms, 96 k-points): 5.3 min on 16 vCPUs (Intel Xeon).", "pydefect, finite-size charge corrections, 18 runs: 2 to 3 s each on 4 vCPUs, summing to 40 s.", "Its runs, timed or not, include those on the perfect crystal, and the semilocal search for the defect's structures."]}}